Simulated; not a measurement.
{"formula": "VFe3Si2", "space_group": "P-3m1", "property": "orbital make-up of the electronic states", "method": {"name": "r²SCAN, with Löwdin's projections of the states", "program": "our DFT code", "known_error": "In our tests on 61 crystals, our DFT code and VASP agreed within 0.05 eV on a centre and 1 point on a share nine times in ten, but another choice of orbitals often changes a share by 10 to 60% of itself, and typically moves a centre by 0.1 eV, or by 0.3 for an early metal's d and 0.7 for a metal's p."}, "notes": ["Our DFT code projects the states on free atoms' orbitals, made orthogonal by Löwdin's method, and our own script averages over energy, so counts and shares are approximate.", "A shell's centre is the mean energy of the middle 80% of its filled states, over all its element's atoms, and its marks are the means around their 10% and 90% points. Its count includes its share of the bonds, so a formally empty shell has one too.", "Energies are from the Fermi level, and states are counted down to −12 eV, or −17 for V 3d and Si 3p. A shell may have gaps between its marks, so its centre is a mean and needn't be a level. Weight in a distant band can pull a mark far out, and the centre too.", "Densities of states are of both spins, and are converged to about 5%, except beside narrow peaks and in dips. Those at the Fermi level are averaged over about 0.1 eV, so beside a steep edge they take in its tail.", "The rest of the states lies in shells that aren't named, such as most elements' outer s, or in no orbital, as between the atoms. Most metals' empty p shells aren't projected on, so their neighbours' counts and shares take in part of that weight.", "The remaining notes are on the crystal's structure and ground state.", "r²SCAN puts the magnetic metals Cr, Fe and Co too low in energy beside many of their compounds, so one that has been made can seem unstable, most of all where that element is among its competing phases.", "r²SCAN can give a metal moments that are too large, or that the real one lacks, and can choose the wrong order."], "caution": "The crystal's structure or ground state is in some doubt; see the notes after the results.", "values": {"filled_shells": {"V 3d": {"electrons_per_atom": 3.9, "centre_eV": -3.19, "lower_mark_eV": -5.8, "upper_mark_eV": -1.5}, "Fe 3d": {"electrons_per_atom": 7.1, "centre_eV": -2.5, "lower_mark_eV": -5.1, "upper_mark_eV": -1.0}, "Si 3p": {"electrons_per_atom": 3.0, "centre_eV": -5.34, "lower_mark_eV": -8.6, "upper_mark_eV": -2.5}}, "states_at_the_fermi_level_per_eV_per_atom": 0.25, "mean_states_per_eV_per_atom_in_ranges_from_the_fermi_level": {"−1.5 to 0 eV": 0.67, "−0.3 to 0 eV": 0.17, "0 to 0.3 eV": 0.59, "0 to 1.5 eV": 1.04}, "shares_at_the_fermi_level_percent": {"Fe 3d": 55, "V 3d": 34, "Si 3p": 5, "the rest": 5}, "states_at_the_fermi_level_per_eV_per_atom_of_its_element": {"V 3d": 0.52, "Fe 3d": 0.28, "Si 3p": 0.041}}, "structure": {"cell": {"a": 3.931, "c": 9.645}, "sites": [["V", "2d", "1/3", "2/3", 0.1694], ["Fe", "2c", 0, 0, 0.257], ["Fe", "2d", "1/3", "2/3", 0.4211], ["Fe", "2d", "1/3", "2/3", 0.9143], ["Si", "1a", 0, 0, 0], ["Si", "1b", 0, 0, 0.5], ["Si", "2d", "1/3", "2/3", 0.666]], "relaxed_in": "r²SCAN", "starting_structure": "a calculated one from the Alexandria database"}, "ground_state": {"method": "r²SCAN", "program": "our DFT code", "energy_above_hull_meV_per_atom": 18, "magnetic_order": "antiferromagnetic"}, "notes_on_the_results": {"notes": ["Within 1.5 eV of the Fermi level the density of states, per eV and atom and averaged over about 0.1 eV, is highest (1.48) at the lower end of that range. Within 1.5 eV of the Fermi level it is lowest (0.15) at −0.15 eV.", "The remaining notes are on the crystal's structure and ground state.", "In its magnetic order, a distortion strains the crystal by up to 1.6% and shifts atoms by up to 0.04 Å, which is averaged out in the structure that is given."]}, "run_times": {"this_property": ["Our DFT code, r²SCAN single point with density of states (24 atoms, 216 k-points, 1,190-point k-mesh for the density of states, spin-polarised): 2.8 min on 16 vCPUs (AMD EPYC)."]}}